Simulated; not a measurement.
{"step": "AlHF* → AlF* + H*", "face": "Pt(111)", "about": "Part of a network of reactions for the thermal atomic layer deposition of Pt on itself. The slab was cut from the crystal at rev-vdW-DF2's lattice (a = 3.954 Å), and is 6.8 Å thick, with its lowest 50% of atoms held. In rev-vdW-DF2's tests of this slab with Cl, CO and an adatom, a finer k-mesh than the energies' moved an energy of adsorption by up to 0.02 eV (1.5%), a wider cell (where the site was the same) by 0.03 eV (1.7%), and more held layers by 0.04 eV (2.7%), where the percentages are of those energies' mean size.", "method": "Plane-wave PAW DFT in our DFT code. rev-vdW-DF2 made the structures and vibrations, from starts that learned potentials proposed, and r²SCAN+rVV10, optB88-vdW and RPBE are single points on those structures. optB88-vdW is close kin to rev-vdW-DF2, so their agreement shows little, and RPBE has no dispersion, so it binds large fragments too weakly. A star marks what is adsorbed. Each fragment is alone in its cell on a clean face, where a film that grows is crowded and rough. Energies are electronic, with no zero-point energy unless they say so. The slab is Pt76, with its lowest 38 atoms held, in a cell of 1.29 nm² by 22.5 Å, with a dipole correction. Its k-mesh is 2×2 shifted for structures and 3×3 shifted for energies, which are extrapolated from a Gaussian smearing of 0.2 eV. Each energy had a search for lower electronic states. rev-vdW-DF2's also tested for a magnet, and the other methods have spin only where it found one. Wavenumbers are with the slab held still, so by the reduced mass the stretch of a bond to one of its atoms is too low, by up to about half where that atom is much the lighter. Reactants and products are each at their lowest found, and apart, from runs that aren't among those timed here. Atoms count as bonded within 1.22 times the sum of their covalent radii plus 0.1 Å, and hollows of different stacking aren't told apart.", "search": "The learned potential PET-MAD began 18 scans and 40 guesses with the bonds half made, and refined the lowest, which it also tried at 24 other places. Another learned potential climbed from 32 copies of the lowest tops. DFT tried 3 of the lowest paths, and a lower one may exist. Moves between sites and conformers are taken to be faster than the step. One calculator jumped between all these structures, which is the likely cause of any warning on its trajectory's energy.", "known_errors": ["Against 15 barriers of small molecules on Ru, Rh, Ir and NiAl, derived from measurements (three are those of functionals that match molecular beams, one of them RPBE), the mean absolute error was 0.41 eV (46% of the mean size) in rev-vdW-DF2, 0.50 (55%) in r²SCAN+rVV10, 0.35 (39%) in optB88-vdW and 0.16 (18%) in RPBE. On average rev-vdW-DF2 put the 7 from the gas 0.56 eV (77%) too low, the 5 splittings on the surface 0.29 eV (31%) too low and the 3 recombinations 0.28 eV (22%) too high. In rev-vdW-DF2, 29 differences between them of over 0.2 eV (0.87 on average) were 58% off, and 86% had the right sign. So rev-vdW-DF2 missed our pass mark (0.2 eV and 25%, with differences under 50% off and 85% right in sign). RPBE met it. Trends between faces are barely tested. No measured case had a halogen, a precursor or a large ligand, or was on Mo or a silicide.", "In all 26 whole reactions that were checked against tabulated enthalpies (of metal halides, carbonyls and RuO₄), all four methods put the way from the gaseous precursor to the film too far uphill, by a mean 1.6 to 1.9 eV a molecule (47% to 57% of the mean size). Their spread doesn't show this error, and how it's shared among the steps is unknown.", "A random 162 steps were searched again on PET-MAD alone, about three times as hard and from another seed. In rev-vdW-DF2 its top was over 0.1 eV lower (about 14% of a typical barrier) in 24, and that much higher in 11. Only 10 of the lower ones were converged saddles that lead to the products, and those were at most 0.5 eV lower.", "As a test of the program alone, VASP made r²SCAN+rVV10 single points on the same structures for 1099 steps of smaller fragments without spin. Its barriers differed from our DFT code's by a mean 0.004 eV (0.6% of their mean size), and by at most 0.03."], "outcome": "The top is a saddle that was converged on DFT's forces, with a negative curvature along its mode. DFT relaxations from its two sides gave the structures before and after it. Those could stop at 0.05 eV/Å, so either may be a shelf and no true minimum. The saddle's mode hardly changes the reacting Al–H distance, so it's mainly another motion, such as a turn, a slide or an approach to the slab.", "top_above_the_reactants_eV": {"rev-vdW-DF2": 0.07, "r²SCAN+rVV10": 0.07, "optB88-vdW": 0.08, "RPBE": 0.05, "range": "0.03 eV, of values near zero (0.01 eV without RPBE)"}, "reaction_energy_eV": {"rev-vdW-DF2": -1.45, "r²SCAN+rVV10": -1.64, "optB88-vdW": -1.31, "RPBE": -1.37, "range": "0.33 eV, 23% of their mean size (0.33 eV without RPBE)", "signs": "agree"}, "rates": {"about": "By transition-state theory, at kT/h over the highest in free energy of the top and the two sides, with no tunnelling, diffusion or count of equivalent paths. Where two fragments meet, a constant is per site, and is to be multiplied by both coverages. The adsorbate's atoms vibrate harmonically on a rigid slab, with imaginary modes and those under 50 cm⁻¹ raised to that, which understates the entropy of what is loosely bound.", "°C": [200, 300, 400], "forward": {"rev-vdW-DF2_zero_point_change_to_the_top_eV": -0.02, "rev-vdW-DF2_prefactor_over_the_top_at_300_°C_per_s": "3.4e+12", "log10_rate_constant_per_s": {"rev-vdW-DF2": [12.0, 12.1, 12.2], "r²SCAN+rVV10": [11.9, 12.0, 12.1], "optB88-vdW": [11.8, 12.0, 12.1], "RPBE": [12.1, 12.2, 12.3], "range": [0.3, 0.2, 0.2], "range_without_RPBE": [0.2, 0.1, 0.1]}}, "backward": {"rev-vdW-DF2_zero_point_change_to_the_top_eV": 0.0, "rev-vdW-DF2_prefactor_over_the_top_at_300_°C_per_s": "1.7e+13", "log10_rate_constant_per_s": {"rev-vdW-DF2": [-3.0, -0.1, 1.9], "r²SCAN+rVV10": [-5.1, -1.8, 0.4], "optB88-vdW": [-1.6, 1.0, 2.9], "RPBE": [-1.9, 0.7, 2.6], "range": [3.5, 2.8, 2.5], "range_without_RPBE": [3.5, 2.8, 2.5]}}}, "in_rev-vdW-DF2": {"apart": {"AlHF*": "Al to 3 Pt", "AlF*": "Al to 3 Pt", "H*": "H to 3 Pt"}, "along_the_path": {"before": {"eV_against_the_top_on_the_structures_mesh": -0.07, "parting_Al1–H3_Å": 1.59, "bonded": "Al to 3 Pt"}, "top": {"eV_against_the_top_on_the_structures_mesh": 0.0, "parting_Al1–H3_Å": 1.6, "bonded": "Al to 3 Pt"}, "after": {"eV_against_the_top_on_the_structures_mesh": -1.37, "parting_Al1–H3_Å": 2.26, "bonded": "Al to 3 Pt; H to 1 Pt"}}, "at_the_top": {"bonds_to_the_slab_Å": {"Al1–Pt(s)": [2.5, 2.61, 2.77]}, "own_bonds_Å": {"Al1–F2": 1.67, "Al1–H3": 1.6}, "bader_charge_e": 0.76, "bader_charges_e": {"Al1": 2.24, "F2": -0.86, "H3": -0.62}, "work_function_eV": {"clean": 5.95, "with_it": 6.25}, "d_band_centre_of_the_bonded_atoms_when_clean_eV": -2.18, "largest_move_of_a_slab_atom_Å": 0.08, "wavenumbers_cm-1": "109i 58 70 131 219 320 566 771 1790", "structure_Å": "Al1 0.00 0.00 2.11; F2 1.33 -0.38 3.05; H3 -1.25 0.57 2.93; Pt(s) -0.45 -1.39 0.08; Pt(s) -0.77 1.43 0.06; Pt(s) 1.81 0.31 0.03"}}, "run_times": ["a search for a fragment's poses with the learned potential PET-MAD (79 atoms): 207 s on 16 vCPUs (AMD EPYC).", "a search for a step's saddles with the learned potential PET-MAD (79 atoms): 491 s on 16 vCPUs (Intel Xeon).", "rev-vdW-DF2 search for a saddle and its ends in our DFT code, with the learned potential PET-MAD choosing the steps, 2 runs (79 atoms): 618 to 642 s each on 16 vCPUs (AMD EPYC).", "rev-vdW-DF2 relaxation of a slab in our DFT code (76 atoms): 85 s on 16 vCPUs (Intel Xeon).", "rev-vdW-DF2 single point on a slab in our DFT code, with a search for lower electronic states, 3 runs (76 to 79 atoms): 46 to 528 s each on 16 vCPUs (AMD EPYC, Intel Xeon).", "r²SCAN+rVV10 single point on a slab in our DFT code, with a search for lower electronic states, 2 runs (76 to 79 atoms): 208 to 232 s each on 16 vCPUs (AMD EPYC).", "optB88-vdW single point on a slab in our DFT code, with a search for lower electronic states, 2 runs (76 to 79 atoms): 68 to 71 s each on 16 vCPUs (AMD EPYC).", "RPBE single point on a slab in our DFT code, with a search for lower electronic states, 2 runs (76 to 79 atoms): 52 to 78 s each on 16 vCPUs (AMD EPYC).", "searches for saddles and their ends with a learned potential, and not DFT (79 atoms): 18 s on one shared H100.", "rev-vdW-DF2 force constants of an adsorbate by finite differences in our DFT code (79 atoms): 659 s on 16 vCPUs (Intel Xeon)."]}